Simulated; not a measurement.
{"material": "AlN with Zn on 16.7% of the cation sites and Zr on 16.7% of the cation sites, stress-free", "series": ["AlN with 8 X on cation sites and 8 Zr on cation sites, in a cell of 48 formula units, stress-free: the element X changes", "AlN with 8 Zn on cation sites and 8 X on cation sites, in a cell of 48 formula units, stress-free: the element X changes", "AlN with n Zn on cation sites and n Zr on cation sites, in a cell of 48 formula units, stress-free: the number n changes"], "method": "Plane-wave PAW DFT in our DFT code, with static nuclei, in a neutral periodic cell of 48 formula units, Al32Zn8Zr8N48. Structures were searched with the learned potential PET-MAD, which also proposed the steps, and relaxed on r²SCAN+rVV10's forces at the k-point (¼, ¼, ¼). Values in r²SCAN, PBEsol and LDA are each relaxed again in that functional, on its own lattice, and HSE06's are single points on the r²SCAN+rVV10 structures. Energies, gaps and charges are taken on four k-points that include Γ, after a search for lower electronic states, which also tries spin in the main method, and in the others if the gap is narrow. A gap is between the last filled and the first empty level there, a defect's included. The smooth cutoff is centred at 570 eV, or 510 eV in HSE06. The cell's size and c/a are free, and it keeps its hexagonal or cubic shape. The cations are in one fixed quasi-random arrangement. VASP 6.6.1 repeated the r²SCAN+rVV10 points at (¼, ¼, ¼) and 600 eV. Coordinations are Hoppe's effective ones, with their weighted bond lengths. The layered structure is the wurtzite's own cell, relaxed with each column's mean buckling held at zero, so it needn't be a minimum. Rock salt and zinc blende have a quasi-random arrangement of their own. Two cells' levels are lined up by the mean electrostatic potential at their N atoms. There is no vibrational, surface or interface energy.", "known_errors": ["The checks against measurements give mean differences, for r²SCAN+rVV10 unless another method is named. Our marks were set beforehand. A value's is in brackets, and changes between compositions or stresses have to be within 50% of their size, with 80% going the right way.", "The lattice constant a, against AlScN and GaScN films: 0.8% off on 13 values (mark 1%); the changes are 31% off; 9 of 9 go the right way. This met our marks.", "The ratio c/a, against AlScN, AlBN, GaScN and ZnMgO films: 0.9% off on 20 values (mark 1.5%); the changes are 33% off; 12 of 12 go the right way. This met our marks.", "The HSE06 gap, against AlScN, AlBN, AlYN and ZnMgO films: 12% off on 13 values (mark 10%); the changes are 39% off; 7 of 8 go the right way. This missed our marks.", "The dopant's share past which rock salt is lower than wurtzite, against where it first appears in films: 33% off on 4 values (mark 25%). This missed our marks. It's 49% against 35 to 40% in AlScN, 37% against 58% in ZnMgO, and 19% against 30% in AlCrN.", "Other dopants weren't checked, nor the effects of vacancies or strain.", "VASP's r²SCAN+rVV10 differs by 1% on 7 energies (of 339 meV per formula unit on average).", "In undoped crystals, on 33 energies (of 350 meV per formula unit on average), the differences from the RPA are 3% for r²SCAN+rVV10, 5% for r²SCAN, 9% for PBEsol, 6% for LDA and 4% for HSE06.", "A doped cell's stress-free phases are searched twice, the second time harder. So a lower form may remain.", "Another quasi-random arrangement of the dopants changed 36 energies between phases by 5% on average, and 27 meV per formula unit at most."], "energy_over_the_wurtzite_phase_meV_per_formula_unit": {"layered hexagonal (held flat)": {"r²SCAN+rVV10": 167.9, "r²SCAN": 177.4, "PBEsol": 133.6, "LDA": 132.9, "HSE06": 162.2, "r²SCAN+rVV10 in VASP": 167.4, "methods_agree_on_the_sign": "yes"}, "rock salt": {"r²SCAN+rVV10": 265.2, "r²SCAN": 310.1, "PBEsol": 188.3, "LDA": 179.0, "HSE06": 266.3, "r²SCAN+rVV10 in VASP": 262.9, "methods_agree_on_the_sign": "yes"}, "zinc blende": {"r²SCAN+rVV10": 37.0, "r²SCAN": 36.8, "PBEsol": 33.5, "LDA": 34.4, "HSE06": 43.7, "r²SCAN+rVV10 in VASP": 34.3, "methods_agree_on_the_sign": "yes"}}, "lowest_of_these": {"r²SCAN+rVV10": "wurtzite", "r²SCAN": "wurtzite", "PBEsol": "wurtzite", "LDA": "wurtzite", "HSE06": "wurtzite", "r²SCAN+rVV10 in VASP": "wurtzite"}, "changes": {"from": "AlN, stress-free", "the layered hexagonal (held flat) phase's energy over the wurtzite phase's, in meV per formula unit": {"r²SCAN+rVV10": -49.5, "r²SCAN": -50.0, "PBEsol": -51.1, "LDA": -48.3, "HSE06": -53.7, "methods_agree_on_the_sign": "yes"}, "the rock salt phase's energy over the wurtzite phase's, in meV per formula unit": {"r²SCAN+rVV10": -35.7, "r²SCAN": -32.1, "PBEsol": -20.4, "LDA": -15.0, "HSE06": -24.1, "methods_agree_on_the_sign": "yes"}, "the zinc blende phase's energy over the wurtzite phase's, in meV per formula unit": {"r²SCAN+rVV10": -10.9, "r²SCAN": -11.5, "PBEsol": -11.0, "LDA": -10.7, "HSE06": -8.6, "methods_agree_on_the_sign": "yes"}, "the wurtzite phase's gap, in eV": {"r²SCAN+rVV10": -2.73, "r²SCAN": -2.72, "PBEsol": -2.28, "LDA": -2.64, "HSE06": -2.65, "methods_agree_on_the_sign": "yes"}, "the wurtzite phase's last filled and first empty levels, in eV": {"HSE06": [1.29, -1.37]}}, "phases": {"wurtzite": {"search": "PET-MAD relaxed 51 starts, of which 51 kept this phase, and r²SCAN+rVV10 refined 2.", "r²SCAN+rVV10": {"a_A": 3.221, "c_A": 5.06, "c_over_a": 1.571, "mean_u": 0.3875, "least_and_most_buckling_of_a_column_A": [0.34, 0.67], "volume_per_cation_site_A3": 22.73, "by_element": {"Al": {"coordination": 3.9, "bond_A": 1.899, "bader_charge_e": 2.5}, "Zn": {"coordination": 3.9, "bond_A": 2.037, "bader_charge_e": 1.09}, "Zr": {"coordination": 4.0, "bond_A": 2.064, "bader_charge_e": 2.29}, "N": {"coordination": 3.8, "bond_A": 1.938, "bader_charge_e": -2.23}}}, "r²SCAN": {"a_A": 3.225, "c_A": 5.072}, "PBEsol": {"a_A": 3.225, "c_A": 5.055}, "LDA": {"a_A": 3.2, "c_A": 5.011}, "gap_eV": {"r²SCAN+rVV10": 2.16, "r²SCAN": 2.18, "PBEsol": 1.83, "LDA": 1.78, "HSE06": 2.98}}, "layered hexagonal (held flat)": {"r²SCAN+rVV10": {"a_A": 3.388, "c_A": 4.364, "c_over_a": 1.288, "mean_u": 0.5, "least_and_most_buckling_of_a_column_A": [0.0, 0.0], "volume_per_cation_site_A3": 21.69, "by_element": {"Al": {"coordination": 4.3, "bond_A": 1.953, "bader_charge_e": 2.51}, "Zn": {"coordination": 4.4, "bond_A": 2.08, "bader_charge_e": 1.13}, "Zr": {"coordination": 4.7, "bond_A": 2.1, "bader_charge_e": 2.31}, "N": {"coordination": 4.3, "bond_A": 1.992, "bader_charge_e": -2.25}}}, "r²SCAN": {"a_A": 3.392, "c_A": 4.374}, "PBEsol": {"a_A": 3.395, "c_A": 4.353}, "LDA": {"a_A": 3.369, "c_A": 4.314}, "gap_eV": {"r²SCAN+rVV10": 0.84, "r²SCAN": 0.88, "PBEsol": 0.54, "LDA": 0.46, "HSE06": 1.63}, "last_filled_and_first_empty_levels'_shifts_from_the_wurtzite_phase_eV": {"HSE06": [0.78, -0.56]}}, "rock salt": {"search": "PET-MAD relaxed 51 starts, of which 51 kept this phase, and r²SCAN+rVV10 refined 2.", "r²SCAN+rVV10": {"a_A": 4.211, "volume_per_cation_site_A3": 18.67, "by_element": {"Al": {"coordination": 5.7, "bond_A": 2.054, "bader_charge_e": 2.53}, "Zr": {"coordination": 5.8, "bond_A": 2.165, "bader_charge_e": 2.36}, "Zn": {"coordination": 5.6, "bond_A": 2.158, "bader_charge_e": 1.17}, "N": {"coordination": 5.7, "bond_A": 2.086, "bader_charge_e": -2.27}}}, "r²SCAN": {"a_A": 4.217}, "PBEsol": {"a_A": 4.212}, "LDA": {"a_A": 4.178}, "gap_eV": {"r²SCAN+rVV10": 1.65, "r²SCAN": 1.68, "PBEsol": 1.27, "LDA": 1.21, "HSE06": 2.46}, "last_filled_and_first_empty_levels'_shifts_from_the_wurtzite_phase_eV": {"HSE06": [0.16, -0.36]}}, "zinc blende": {"search": "PET-MAD relaxed 51 starts, of which 51 kept this phase, and r²SCAN+rVV10 refined 2.", "r²SCAN+rVV10": {"a_A": 4.501, "volume_per_cation_site_A3": 22.8, "by_element": {"Al": {"coordination": 4.0, "bond_A": 1.899, "bader_charge_e": 2.49}, "Zr": {"coordination": 4.0, "bond_A": 2.058, "bader_charge_e": 2.27}, "Zn": {"coordination": 3.9, "bond_A": 2.042, "bader_charge_e": 1.06}, "N": {"coordination": 3.8, "bond_A": 1.939, "bader_charge_e": -2.21}}}, "r²SCAN": {"a_A": 4.508}, "PBEsol": {"a_A": 4.504}, "LDA": {"a_A": 4.467}, "gap_eV": {"r²SCAN+rVV10": 2.27, "r²SCAN": 2.3, "PBEsol": 1.9, "LDA": 1.88, "HSE06": 2.98}, "last_filled_and_first_empty_levels'_shifts_from_the_wurtzite_phase_eV": {"HSE06": [-0.37, -0.36]}}}, "r²SCAN+rVV10_structure_of_the_wurtzite_phase": {"cell_A": [[9.662, 0.0, 0.0], [0.0, 11.156, 0.0], [0.0, 0.0, 10.12]], "fractional_positions": {"Al": "0.9923 0.0099 0.9997; 0.1647 0.2417 0.0016; 0.0021 0.1616 0.2506; 0.9932 0.0069 0.5022; 0.1612 0.2466 0.5037; 0.9984 0.1691 0.7501; 0.1679 0.4084 0.7489; 0.9995 0.6754 0.2601; 0.1628 0.9303 0.2504; 0.9960 0.4976 0.5161; 0.9866 0.6679 0.7477; 0.1636 0.9358 0.7527; 0.3300 0.1658 0.2549; 0.5040 0.4020 0.2506; 0.5057 0.2435 0.5057; 0.3370 0.4916 0.0030; 0.5053 0.7547 0.9906; 0.5018 0.9284 0.2563; 0.5116 0.7570 0.5075; 0.4992 0.9167 0.7484; 0.8310 0.2392 0.9943; 0.6667 0.1573 0.2550; 0.6689 0.9978 0.5006; 0.8327 0.2442 0.5067; 0.6701 0.1594 0.7436; 0.8256 0.4107 0.7479; 0.6594 0.4996 0.9909; 0.8357 0.9255 0.2552; 0.6716 0.4996 0.5116; 0.8315 0.7555 0.5053; 0.6686 0.6686 0.7538; 0.8332 0.9208 0.7510", "Zn": "0.1654 0.4052 0.2542; 0.3403 0.9988 0.0044; 0.3406 0.0089 0.4995; 0.3310 0.1602 0.7426; 0.5032 0.4128 0.7466; 0.3427 0.6661 0.7566; 0.6675 0.9912 0.0004; 0.8242 0.7632 0.9995", "Zr": "0.9990 0.4947 0.9873; 0.1578 0.7640 0.9759; 0.1719 0.7629 0.5145; 0.5002 0.2424 0.9856; 0.3329 0.6692 0.2253; 0.3364 0.4914 0.4961; 0.8370 0.4084 0.2530; 0.6718 0.6713 0.2418", "N": "0.9973 0.0034 0.1901; 0.1624 0.2378 0.1887; 0.9952 0.1685 0.4391; 0.1488 0.4135 0.4532; 0.9967 0.0066 0.6885; 0.1527 0.2524 0.6878; 0.9979 0.1730 0.9397; 0.1803 0.4073 0.9397; 0.9987 0.5165 0.1929; 0.1516 0.7629 0.1948; 0.9954 0.6627 0.4516; 0.1493 0.9258 0.4362; 0.9965 0.4984 0.7072; 0.1528 0.7594 0.7210; 0.9867 0.6649 0.9317; 0.1544 0.9384 0.9378; 0.3331 0.0011 0.2099; 0.5040 0.2412 0.1982; 0.3326 0.1871 0.4402; 0.5230 0.4087 0.4383; 0.3321 0.9844 0.6920; 0.5122 0.2419 0.6899; 0.3205 0.1670 0.9441; 0.4982 0.4241 0.9481; 0.3447 0.4863 0.1970; 0.5049 0.7688 0.1824; 0.3484 0.6746 0.4371; 0.5146 0.9112 0.4399; 0.3213 0.4974 0.6930; 0.5115 0.7511 0.6913; 0.3389 0.6603 0.9778; 0.4988 0.9071 0.9317; 0.6692 0.9988 0.2046; 0.8329 0.2352 0.1862; 0.6713 0.1643 0.4431; 0.8346 0.4150 0.4571; 0.6685 0.9971 0.6874; 0.8332 0.2487 0.6918; 0.6796 0.1618 0.9288; 0.8167 0.4058 0.9424; 0.6601 0.4901 0.1840; 0.8462 0.7616 0.2059; 0.6712 0.6642 0.4480; 0.8359 0.9176 0.4451; 0.6783 0.5075 0.6942; 0.8308 0.7535 0.6915; 0.6599 0.6614 0.9457; 0.8462 0.9243 0.9333"}}, "run_times": ["one phase's search with PET-MAD, and its r²SCAN+rVV10 relaxations in our DFT code, 6 runs (96 atoms): 192 to 695 s each on 8 vCPUs (AMD EPYC, Intel Xeon).", "one route's r²SCAN+rVV10 relaxations and elastic bands in our DFT code, with starts and steps from PET-MAD (96 atoms): 578 s on 8 vCPUs (AMD EPYC).", "r²SCAN+rVV10 single points in our DFT code, with a search for lower electronic states and Bader charges (96 atoms): 1,106 s on 8 vCPUs (AMD EPYC).", "the phases, bands and saddle relaxed again in r²SCAN, in our DFT code, with steps from PET-MAD (96 atoms): 385 s on 8 vCPUs (AMD EPYC).", "r²SCAN single points in our DFT code, with a search for lower electronic states (96 atoms): 230 s on 8 vCPUs (AMD EPYC).", "the phases, bands and saddle relaxed again in PBEsol, in our DFT code, with steps from PET-MAD (96 atoms): 1,247 s on 8 vCPUs (Intel Xeon).", "PBEsol single points in our DFT code, with a search for lower electronic states (96 atoms): 1,069 s on 8 vCPUs (Intel Xeon).", "the phases, bands and saddle relaxed again in LDA, in our DFT code, with steps from PET-MAD (96 atoms): 560 s on 8 vCPUs (Intel Xeon).", "LDA single points in our DFT code, with a search for lower electronic states (96 atoms): 266 s on 8 vCPUs (AMD EPYC).", "HSE06 single points in our DFT code, with a search for lower electronic states (96 atoms): 2,021 s on 16 vCPUs (AMD EPYC)."]}